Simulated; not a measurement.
{"formula": "Li3TmBi2Se6", "space_group": "C2/m", "property": "electric field gradients and quadrupole couplings", "method": {"name": "r²SCAN", "program": "our DFT code", "known_error": "In our tests on 74 crystals, 83 quadrupole couplings of various elements lay typically 10% from the measured ones, and within 25% four times in five, though small ones can be far off."}, "notes": ["The gradients are for atoms at rest. Vzz is the tensor's principal value of largest size. A coupling is the size of eQVzz/h, for the isotope's tabulated quadrupole moment Q (Stone, IAEA, INDC(NDS)-0833, 2021, and for Bi arXiv:2503.19488). A site's number counts its element's sites in the structure's order. The gradients are calculated with harder PAW data than usual, which can change the gradients at elements other than Bi by about a tenth.", "Spin–orbit coupling is left out, which can move the gradients at and beside Bi. In our tests it moved some heavy elements' by next to nothing, and Bi's in Bi₂Se₃ by over half.", "Any hyperfine field from the 4f moments of Tm is left out.", "The remaining notes are on the crystal's structure and ground state.", "Tm is calculated as trivalent, with its 4f electrons held in the core, so their moment and levels are left out. Its PAW file is pslibrary's, regenerated with an added f projector that was set by agreement with VASP.", "Tm's empty 4f level may really lie below the conduction band, and narrow the gap.", "Without spin–orbit coupling, the gap in r²SCAN of a compound of Pb, Bi or Po can be far wider than the real one, as it is in PbTe and Bi₂Te₃.", "With spin–orbit coupling a gap in r²SCAN is usually too narrow, so it needn't be nearer the real one than the gap without.", "The ground state's values with spin–orbit coupling are our DFT code's without it, plus the changes that VASP finds in r²SCAN, since our DFT code can't add it with our PAW files that hold 4f electrons in the core."], "caution": "The crystal's structure or ground state is in some doubt; see the notes after the results.", "values": {"sites": {"Li1": {"Vzz_1e21_V_per_m2": 0.019, "asymmetry": 0.13, "isotope": "7Li", "quadrupole_coupling_size_MHz": 0.018, "highest_NQR_line_MHz": 0.009}, "Li2": {"Vzz_1e21_V_per_m2": 0.012, "asymmetry": 0.55, "isotope": "7Li", "quadrupole_coupling_size_MHz": 0.011, "highest_NQR_line_MHz": 0.006}, "Tm": {"Vzz_1e21_V_per_m2": null}, "Bi": {"Vzz_1e21_V_per_m2": 1.31, "asymmetry": 0.28, "Vzz_axis": "towards a neighbouring Se", "isotope": "209Bi", "quadrupole_coupling_size_MHz": 13.3, "highest_NQR_line_MHz": 2.21}, "Se1": {"Vzz_1e21_V_per_m2": -13.3, "asymmetry": 0.19}, "Se2": {"Vzz_1e21_V_per_m2": -11.9, "asymmetry": 0.19}}}, "structure": {"cell": {"a": 7.081, "b": 12.288, "c": 6.964, "beta": 109.81}, "sites": [["Li", "2a", 0, 0, 0], ["Li", "4g", 0, 0.3216, 0], ["Tm", "2d", 0, 0.5, 0.5], ["Bi", "4h", 0, 0.1652, 0.5], ["Se", "4i", 0.2617, 0, 0.7562], ["Se", "8j", 0.247, 0.3386, 0.7571]], "relaxed_in": "r²SCAN", "starting_structure": "a calculated one from the Alexandria database"}, "ground_state": {"method": "r²SCAN", "program": "our DFT code", "energy_above_hull_meV_per_atom": 6, "magnetic_order_without_4f_moments": "none"}, "notes_on_the_results": {"notes": ["In 10²¹ V/m², Vzz comes out as −1.01 (asymmetry 0.35) at Tm. That isn't given as a value, since the 4f electrons are frozen as a round shell, which leaves out their own gradient.", "By Löwdin's projections, Bi's p orbital along the axis of Vzz holds 0.74 electrons, and the two across it 0.75 each on average. These counts move charge from anions to cations, so they compare only between sites with like neighbours, and to about 0.03 electron. In our tests an imbalance of under 0.2 electron followed the gradient poorly.", "The remaining notes are on the crystal's structure and ground state.", "The ground state's band edges weren't searched for again with spin–orbit coupling, so its gap with that may be too wide."]}, "run_times": {"this_property": ["Our DFT code, r²SCAN single point with electric field gradients (12 atoms, 135 k-points, 800 eV cutoff): 60 s on 4 vCPUs (Intel Xeon).", "Our DFT code, r²SCAN single point (12 atoms, 135 k-points): 36 s on 4 vCPUs (Intel Xeon).", "Together these used 6.4 vCPU-minutes."]}}